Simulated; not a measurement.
{"fragment": "I", "formula": "I", "covered_by": "PF3*, 7 in the cell, or 4.4 a nm²", "face": "IrSi(011)", "about": "Part of a network of reactions for the thermal atomic layer deposition of IrSi on itself. The slab was cut from the crystal at rev-vdW-DF2's lattice (a = 5.556, b = 3.295, c = 6.265 Å), and is 7.4 Å thick, with its lowest 50% of atoms held and Si outermost. In rev-vdW-DF2 it had the lowest surface energy, by only 1 to 3%, of 38 endings of 9 low-index faces that aren't polar, each in its smallest cell, at chemical potentials midway between those of the film's equilibria with its two neighbouring solids. In rev-vdW-DF2's tests of this slab with Cl, CO and an adatom, a finer k-mesh than the energies' moved an energy of adsorption by up to 0.03 eV (1.6%), and more held layers by 0.07 eV (4.1%), where the percentages are of those energies' mean size.", "method": "Plane-wave PAW DFT in our DFT code. rev-vdW-DF2 made the structures and vibrations, from starts that learned potentials proposed, and r²SCAN+rVV10, optB88-vdW and RPBE are single points on those structures. optB88-vdW is close kin to rev-vdW-DF2, so their agreement shows little. RPBE has no dispersion, so it binds large fragments too weakly, to the slab and to each other. A star marks what is adsorbed. Energies are electronic, with no zero-point energy unless they say so. PET-MAD ran with D3 dispersion. The slab is Ir48Si48, with its lowest 48 atoms held, in a cell of 1.57 nm² by 22.5 Å, with a dipole correction. Its k-mesh is 2×2 shifted for structures and 2×2 shifted for energies, which are extrapolated from a Gaussian smearing of 0.2 eV. Each energy had a search for lower electronic states. rev-vdW-DF2's also tested for a magnet, and the other methods have spin only where it found one. In a bond or a structure the slab's atoms are marked (s) and the layer's (l), and z is from the slab's highest atom under the layer alone. Atoms count as bonded within 1.22 times the sum of their covalent radii plus 0.1 Å, and hollows of different stacking aren't told apart. Wavenumbers are with the slab held still, so by the reduced mass the stretch of a bond to one of its atoms is too low, by up to about half where that atom is much the lighter. The layer is held still too, so the stretch of a heavy atom's bond to one of its light atoms can be several times too low. The layer's copies are spectators, and whatever the equation names is added to them. Every structure has that same count, which stay whole on the slab but are arranged anew, and its energy is taken against the layer alone, as its own search arranged it, which needn't be the lowest way. What is added can squeeze the spectators into the rest of a small cell, which can cost more than on a wide face at this coverage. Only a metal atom that is added, bare or in a complex, may bond to spectators, and not if one of its ligands is their like. Any other bond to one counts as another species, and so as another step. Whether such a layer would form, or last at a process's temperature, isn't tested here.", "the_layer_alone_in_rev-vdW-DF2": {"copies_by_their_bonds": {"P to 1 Ir": 7}}, "known_errors": ["Against 9 binding energies of H, O and small molecules on Ru, Rh and Ir, derived from measurements, the mean absolute error was 0.33 eV (29% of the mean size) in rev-vdW-DF2, 0.49 (43%) in r²SCAN+rVV10, 0.33 (29%) in optB88-vdW and 0.29 (25%) in RPBE. In rev-vdW-DF2, all of them were too strong. RPBE's error is mostly that of NH₃ and two alkanes, which it binds too weakly or not at all. In rev-vdW-DF2, 7 differences between them of over 0.2 eV (0.61 on average) were 25% off, and 100% had the right sign. So rev-vdW-DF2 missed our pass mark (0.2 eV and 25%, with differences under 50% off and 85% right in sign). Trends between faces are barely tested. No measured case had a halogen, a precursor or a large ligand, or was on Mo or a compound.", "That check is of clean faces. Among spectators only two values were checked, water's binding among O on Ru and CO's barrier to burning among O on Rh (with 0.44 of a layer, against the measured 0.5), and the mean absolute error was 0.18 eV (20% of the mean size) in rev-vdW-DF2, 0.33 (37%) in r²SCAN+rVV10, 0.18 (21%) in optB88-vdW and 0.27 (30%) in RPBE. These are too few for a pass.", "A lower arrangement may exist. A fragment that is no step's reactant has seldom had such a start.", "Of 161 random states and tops on covered faces, a search twice as long from another seed found one lower by over 0.1 eV for 29 (18%), by 1.12 eV at most, and only a higher one for 25. It found one for 1 of the 2 that had none.", "In 14 random cases with no spin in the narrower cells, VASP's r²SCAN+rVV10 gave the saddles' heights over their two ends within 0.008 eV of this program's on average (1.0% of their mean size), and 0.04 eV at worst."], "search": "The learned potential PET-MAD relaxed 64 starts, and then 32 changes to the lowest. Some were set aside, as a spectator broke up (13 starts). Another learned potential relaxed the lowest again. DFT relaxed 5 of the proposed structures.", "reaction": "I(g) → I*", "its_energy_eV": {"covered": {"rev-vdW-DF2": -2.14, "r²SCAN+rVV10": -2.31, "optB88-vdW": -2.16, "RPBE": -1.27, "range": "1.04 eV, 53% of their mean size (0.17 eV without RPBE)", "signs": "agree"}, "clean": {"rev-vdW-DF2": -2.56, "r²SCAN+rVV10": -2.67, "optB88-vdW": -2.56, "RPBE": -2.14}}, "rise_from_the_clean_face_eV": {"rev-vdW-DF2": 0.41, "r²SCAN+rVV10": 0.37, "optB88-vdW": 0.4, "RPBE": 0.87, "range": "0.50 eV, 98% of their mean size (0.04 eV without RPBE)", "signs": "agree"}, "in_rev-vdW-DF2": {"bonded": "I to 1 Si", "bonded_on_the_clean_face": "I to 1 Si", "bonds_to_the_slab_Å": {"I1–Si(s)": [2.54]}, "bader_charge_e": -0.32, "work_function_eV": {"the_layer_alone": 5.32, "with_it": 5.34}, "to_the_nearest_spectators_Å": ["I1–F(l) 3.26", "I1–F(l) 3.39", "I1–F(l) 3.39"], "structure_Å": "I1 0.00 0.00 2.46; Si(s) -1.17 0.12 0.21; F(l) -3.22 -0.17 2.96; F(l) 0.19 3.38 2.66; F(l) -0.56 -3.35 2.41"}, "run_times": ["a search for a fragment's layers with the learned potential PET-MAD (144 atoms): 4,819 s on 16 vCPUs (AMD EPYC).", "anneals by molecular dynamics, and relaxations with a learned potential, and not DFT (124 atoms): 102 s on one shared H100.", "relaxations with a learned potential, and not DFT, 2 runs (124 to 125 atoms): 2 s each on one shared H100.", "rev-vdW-DF2 relaxation of a slab in our DFT code, 10 runs (124 to 125 atoms): 83 to 440 s each on 16 vCPUs (AMD EPYC, Intel Xeon).", "rev-vdW-DF2 single point on a slab in our DFT code, with a search for lower electronic states, 4 runs (124 to 125 atoms): 106 to 531 s each on 16 vCPUs (AMD EPYC, Intel Xeon).", "a search for a fragment's poses with the learned potential PET-MAD (97 atoms): 47 s on 16 vCPUs (AMD EPYC).", "a search for a fragment's poses among spectators with the learned potential PET-MAD (125 atoms): 513 s on 16 vCPUs (AMD EPYC).", "r²SCAN+rVV10 single point on a slab in our DFT code, with a search for lower electronic states, 2 runs (124 to 125 atoms): 159 to 358 s each on 16 vCPUs (AMD EPYC, Intel Xeon).", "optB88-vdW single point on a slab in our DFT code, with a search for lower electronic states, 2 runs (124 to 125 atoms): 37 s each on 16 vCPUs (AMD EPYC).", "RPBE single point on a slab in our DFT code, with a search for lower electronic states, 2 runs (124 to 125 atoms): 35 to 80 s each on 16 vCPUs (AMD EPYC, Intel Xeon).", "rev-vdW-DF2 force constants of an adsorbate by finite differences in our DFT code (125 atoms): 265 s on 16 vCPUs (Intel Xeon)."]}